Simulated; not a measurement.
{"reaction": "TaEt2 → TaEt + Et", "what": "Loss of Et from diethyltantalum as a radical, in the gas", "ligands": {"Et": "ethyl"}, "about": "Each species is calculated as one uncharged molecule in vacuum, in its lowest form found, whatever its form in a real solid, liquid or vapour. Molecules are chosen to fill series, and some have never been made.", "series": ["Loss of Et from MEt2 as a radical, in the gas", "Loss of X from TaX2 as a radical, in the gas", "Loss of Et from TaEtₙ as a radical, in the gas"], "method": {"program": "Our DFT code, in Gaussian basis sets, with all electrons and scalar relativity (X2C).", "structures": "Shapes, conformers and spins were searched with the learned potential OrbMol-v2. The lowest few of each spin were then relaxed in PBE0-D3(BJ), which also gave the harmonic vibrations. That used x2c-TZVPPall on C and H, and the energies' basis on other atoms.", "energies": "Single points on those structures, each with a search for lower electronic states, in x2c-TZVPPall (quadruple zeta from K on) with added diffuse functions, and with no counterpoise correction. Open shells are unrestricted, and so is a singlet where that lowers it. Each species has the spin that is lowest in ωB97M-V, which is the main method. ωB97M(2) is a double hybrid. Its second-order term can fail badly for a partly filled d shell, above all in the first row.", "CCSD(T)": "On restricted Hartree–Fock orbitals, in x2c-TZVPPall, plus MP2's change on going to x2c-QZVPPall with added diffuse functions. Hf to Hg instead have cc-pwCVTZ-PP and cc-pwCVQZ-PP, with core potentials. The valence is correlated, with any shells just under it, and the rest is frozen. It isn't extrapolated to a complete basis.", "ωB97M-V in PySCF": "A repeat in a second code, PySCF, on the same structures, in def2-TZVPPD, which has core potentials beyond Kr and otherwise no relativity.", "thermal_terms": "An ideal gas at 1 bar, of rigid rotors with PBE0-D3(BJ)'s unscaled harmonic vibrations. The entropy of modes under about 100 cm⁻¹ is damped by Grimme's formula. Only one conformer counts, so entropies and free energies of floppy molecules are rough. All the methods share these terms, and the spin–orbit shift.", "charges_and_bond_orders": "Intrinsic charges and spin populations come from our DFT code's own form of intrinsic atomic orbitals, and bond orders are Wiberg–Mayer indices in similar orbitals.", "spin_orbit_coupling": "Its shift is that of self-consistent two-component PBE0, in a triple-zeta basis with spin–orbit core potentials on heavy atoms. A light degenerate radical has its first-order lowering instead, and a free F, Cl or Br atom has its hydride's shift plus that lowering (an atom's from our DFT code's built-in PBE atom)."}, "check_against_measurements": "On 30 measured transition metals' bond enthalpies (nearly all to F, Cl or methyl, and none of them to Zr or Hf), ωB97M-V is off by a mean of 18 kJ/mol (4.8%), and passes the marks that were set beforehand. Its changes between like molecules are 23% off, and 47 of the 49 clear ones have the right sign. The other methods' mean errors are PBE0-D3(BJ) 3.7%, r²SCAN-D4 6.2%, ωB97M(2) 5.3%, CCSD(T) 3.8% on 25. CCSD(T)'s leaves out 1 case with a free Cu atom or opposed spins, withheld by a rule made after this check showed that such values can be far off.", "check_of_the_search": "Of 139 random reactions that were searched again, with 2.5 times the effort and other random starts, 0 of 263 species and 2 of 32 saddles came out over 4 kJ/mol lower. The largest fall in a barrier was 41 kJ/mol (13%). The reaction enthalpies moved by a mean of 0.1 kJ/mol (0.04%). That leaves out 1 whose repeat hadn't ended.", "products_less_reactants": {"enthalpy_at_298_K_kJ_per_mol": {"ωB97M-V": 299.9, "PBE0-D3(BJ)": 301.7, "r²SCAN-D4": 296.4, "ωB97M(2)": 318.7, "CCSD(T)": 304.1, "ωB97M-V in PySCF": 290.0}, "agreement": "The 6 values agree on its sign. They span 29 kJ/mol, or 10% of ωB97M-V's.", "its_parts_kJ_per_mol": {"ωB97M-V electronic energy": 307.4, "spin–orbit shift": -2.8, "PBE0-D3(BJ) zero-point energy": -7.1, "heating to 298 K": 2.4}, "PBE0-D3(BJ)_entropy_at_298_K_J_per_mol_K": 191, "ωB97M-V_Gibbs_energy_at_1_bar_kJ_per_mol": {"298 K": 243, "500 K": 204, "700 K": 165}, "D3(BJ)_dispersion's_part_of_PBE0's_value_kJ_per_mol": 5.8}, "the_broken_bond_in_PBE0-D3(BJ)": {"ligand": "Et", "distances_Å": {"Ta–C": 2.02}, "bond_order": 1.05, "relaxed_force_constant_N_per_m": 191, "ligand's_intrinsic_charge_e": -0.25, "ligand's_Bader_charge_e": -0.51, "electronic_energy_to_part_the_unrelaxed_fragments_kJ_per_mol": 353, "their_relaxation_afterwards_kJ_per_mol": {"the rest": -7, "the ligand": -37}}, "ceilings_on_the_rate": {"method": "A rough ceiling, as no path was searched: the equilibrium constant, times the rate at which the two products would rejoin if every collision of hard spheres 5 Å across did so, and at most kT/h. A barrier to rejoining, a change of spin or the need to line up makes the real rate lower, perhaps by powers of ten. It's the forward rate alone, in the high-pressure limit, so a small molecule at a reactor's pressure can be far slower, and a surface far faster. The rates aren't checked against measurements, and an error of 10 kJ/mol changes one 8-fold at 300 °C. The methods share their entropies, whose error can be tenfold too, and isn't in the spread.", "200 °C": {"log10_of_the_rate_per_s": {"ωB97M-V": -13.2, "PBE0-D3(BJ)": -13.4, "r²SCAN-D4": -12.8, "ωB97M(2)": -15.3, "CCSD(T)": -13.6}, "spread_across_methods_in_powers_of_ten": 2.5, "in_ωB97M-V": {"set_by": "the products' parting", "ΔH_kJ_per_mol": 299, "log10_of_the_prefactor_of_exp(−ΔH/RT)_per_s": 19.8}}, "300 °C": {"log10_of_the_rate_per_s": {"ωB97M-V": -7.4, "PBE0-D3(BJ)": -7.6, "r²SCAN-D4": -7.1, "ωB97M(2)": -9.1, "CCSD(T)": -7.8}, "spread_across_methods_in_powers_of_ten": 2.0, "in_ωB97M-V": {"set_by": "the products' parting", "ΔH_kJ_per_mol": 298, "log10_of_the_prefactor_of_exp(−ΔH/RT)_per_s": 19.7}}, "400 °C": {"log10_of_the_rate_per_s": {"ωB97M-V": -3.4, "PBE0-D3(BJ)": -3.5, "r²SCAN-D4": -3.1, "ωB97M(2)": -4.8, "CCSD(T)": -3.7}, "spread_across_methods_in_powers_of_ten": 1.7, "in_ωB97M-V": {"set_by": "the products' parting", "ΔH_kJ_per_mol": 297, "log10_of_the_prefactor_of_exp(−ΔH/RT)_per_s": 19.6}}}, "species": [{"species": "TaEt2", "name": "diethyltantalum", "formula": "C4H10Ta", "spin": "doublet", "⟨S²⟩_in_ωB97M-V": 0.759, "spins_tried": ["doublet", "quartet"], "electronic_energies_of_other_low_spins_over_this_one_kJ_per_mol": {"quartet": {"ωB97M-V": 32.2, "PBE0-D3(BJ)": 2.1, "r²SCAN-D4": 4.6, "ωB97M(2)": 27.3}}, "starts_relaxed": {"by the learned potential": 66, "by DFT, until clearly higher": 7}, "in_PBE0-D3(BJ)": {"bonds_to_the_centre": [{"ligand": "Et", "count": 2, "distances_Å": {"Ta–C": 2.02}, "bond_order": 1.05, "relaxed_force_constant_N_per_m": 191, "ligand's_intrinsic_charge_e": -0.25}], "angles_degrees": {"C–Ta–C": [143]}, "centre's_charge_e": {"intrinsic": 0.5, "Bader": 1.01}, "centre's_intrinsic_spin_population": 1.04, "dipole_moment_D": 0.59, "highest_filled_level_eV": -4.9, "orbital_gap_eV": 3.23, "zero_point_energy_kJ_per_mol": 324.2, "entropy_at_298_K_J_per_mol_K": 393, "strongest_harmonic_infrared_bands_[cm⁻¹,km/mol]": [[382, 54], [921, 44], [2670, 31], [3042, 94], [3108, 29]], "atoms_Å": "Ta 0.000 0.000 0.000; C 1.503 -3.041 -0.160; C 0.976 -1.686 -0.534; H 2.212 -2.957 0.665; H 2.010 -3.547 -0.986; H 0.688 -3.685 0.175; H 0.243 -1.720 -1.400; H 1.786 -0.983 -0.904; C -1.365 0.853 2.990; C -0.926 0.897 1.555; H -2.026 0.002 3.158; H -0.502 0.731 3.646; H -1.897 1.755 3.304; H -0.248 1.777 1.327; H -1.790 1.037 0.833"}}, {"species": "TaEt", "name": "ethyltantalum", "formula": "C2H5Ta", "spin": "triplet", "⟨S²⟩_in_ωB97M-V": 2.024, "spins_tried": ["singlet", "triplet", "quintet"], "electronic_energies_of_other_low_spins_over_this_one_kJ_per_mol": {"quintet": {"ωB97M-V": 44.3, "PBE0-D3(BJ)": 4.9, "r²SCAN-D4": 7.3, "ωB97M(2)": 31.6}, "broken-symmetry singlet (a mixture of spins, with ⟨S²⟩ = 1.05 in ωB97M-V)": {"ωB97M-V": 30.7, "PBE0-D3(BJ)": 21.5, "r²SCAN-D4": 11.2, "ωB97M(2)": 29.8}}, "starts_relaxed": {"by the learned potential": 42, "by DFT, until clearly higher": 15}, "in_PBE0-D3(BJ)": {"bonds_to_the_centre": [{"ligand": "Et", "count": 1, "distances_Å": {"Ta–C": 2.042}, "bond_order": 1.11, "relaxed_force_constant_N_per_m": 195, "ligand's_intrinsic_charge_e": -0.21}], "centre's_charge_e": {"intrinsic": 0.21, "Bader": 0.43}, "centre's_intrinsic_spin_population": 2.03, "dipole_moment_D": 0.48, "highest_filled_level_eV": -4.72, "orbital_gap_eV": 2.7, "zero_point_energy_kJ_per_mol": 161.3, "entropy_at_298_K_J_per_mol_K": 328, "strongest_harmonic_infrared_bands_[cm⁻¹,km/mol]": [[482, 19], [1488, 17], [2713, 13], [3039, 32], [3104, 16]], "atoms_Å": "Ta 0.000 0.000 0.000; C -2.593 1.825 -0.253; C -1.969 0.444 -0.313; H -2.171 2.425 0.555; H -2.420 2.362 -1.186; H -3.675 1.775 -0.097; H -2.369 -0.186 -1.120; H -2.137 -0.137 0.644"}}, {"species": "Et", "name": "ethyl radical", "formula": "C2H5", "smiles": "[CH2]C", "spin": "doublet", "⟨S²⟩_in_ωB97M-V": 0.753}], "run_times": ["search over shapes, conformers and spins, with the learned potential OrbMol-v2, 3 runs (7 to 15 atoms): 14 to 101 s each on 4 vCPUs (Intel Xeon).", "PBE0-D3(BJ) relaxations and vibrations, in our DFT code (15 atoms): 1,414 s on 8 vCPUs (AMD EPYC).", "single points in four functionals, with PBE0's charges and bond orders, in our DFT code, 2 runs (15 atoms): 317 to 375 s each on 8 vCPUs (AMD EPYC).", "PBE0-D3(BJ) relaxations and vibrations, in our DFT code, 2 runs (7 to 8 atoms): 20 to 3,235 s each on 4 vCPUs (AMD EPYC).", "single points in four functionals, with PBE0's charges and bond orders, in our DFT code, 4 runs (7 to 8 atoms): 19 to 465 s each on 4 vCPUs (AMD EPYC).", "PBE0 single points without and with spin–orbit coupling, in our DFT code, 3 runs (7 to 15 atoms): 6 to 123 s each on 4 vCPUs (AMD EPYC).", "CCSD(T) in a triple-zeta basis, and MP2 in a quadruple-zeta one, in our DFT code (15 atoms): 1,304 s on 16 vCPUs (Intel Xeon).", "CCSD(T) in a triple-zeta basis, and MP2 in a quadruple-zeta one, in our DFT code (8 atoms): 389 s on 8 vCPUs (AMD EPYC).", "CCSD(T) in a triple-zeta basis, and MP2 in a quadruple-zeta one, in our DFT code (7 atoms): 9 s on 4 vCPUs (AMD EPYC).", "PBE0-D3(BJ) single points of the two unrelaxed fragments, in our DFT code (8 atoms): 19 s on 4 vCPUs (AMD EPYC)."]}